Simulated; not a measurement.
{"formula": "AgBiIn4Se8", "space_group": "R3m", "property": "Bader charges", "method": {"name": "r²SCAN+rVV10, with Bader's analysis of the density", "program": "our DFT code", "known_error": "In our tests on over 100 crystals, our DFT code's and VASP's mean charges of an element differed by 0.01 e in the median, and by about 0.3 e at most, in perchlorates, where our DFT code's match a calculation with all the electrons."}, "notes": ["Sites are numbered by element in the order of the structure's list, and are given only where an element's atoms differ by 0.05 e or more.", "A Bader charge is not an oxidation state: in a salt it's usually smaller, and in an alloy it also counts how the atoms share the space.", "Our own script averages the atoms' charges, and gives any maximum of the density on a bond between two like atoms of a non-metal or metalloid to those atoms.", "Electrons between the atoms, as in an electride, count as an atom's unless the density has a maximum there.", "The values leave out spin–orbit coupling.", "The remaining notes are on the crystal's structure and ground state.", "r²SCAN+rVV10 puts Cu's and Ag's filled d levels too high, so such a compound's gap is typically 0.6 to 1.1 eV too narrow, and can close."], "structure": {"cell": {"a": 8.112, "c": 19.965}, "sites": [["Ag", "3a", 0, 0, 0], ["Bi", "3a", 0, 0, 0.3657], ["In", "3a", 0, 0, 0.7483], ["In", "9b", 0.1589, 0.8411, 0.2068], ["Se", "3a", 0, 0, 0.1295], ["Se", "3a", 0, 0, 0.6136], ["Se", "9b", 0.1601, 0.8399, 0.4633], ["Se", "9b", 0.1713, 0.8287, 0.9486]], "relaxed_in": "r²SCAN+rVV10", "starting_structure": "a calculated one from the Alexandria database"}, "values": {"mean_charges_e": {"Ag": 0.36, "Bi": 1.18, "In": 1.23, "Se": -0.81}, "charges_of_unlike_sites_e": {"In1": 1.18, "In2": 1.25, "Se1": -0.8, "Se2": -0.83, "Se3": -0.84, "Se4": -0.78}, "mean_basin_volumes_Å3": {"Ag": 24.3, "Bi": 23.0, "In": 18.4, "Se": 32.3}}, "ground_state": {"method": "r²SCAN+rVV10", "program": "our DFT code", "energy_above_hull_meV_per_atom": 22, "magnetic_order": "none"}, "run_times": {"this_property": ["Our DFT code, r²SCAN+rVV10 single point with Bader charges (14 atoms, 6×6×6 k-mesh): 26 s on 16 vCPUs (AMD EPYC)."]}}